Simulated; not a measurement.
{"formula": "BaSrCaSeO6", "space_group": "F-43m", "property": "lattice thermal conductivity", "of": {"temperature_K": 600}, "method": {"name": "the phonons' Boltzmann equation with three-phonon, four-phonon and isotope scattering, and wave-like tunnelling between branches, on forces from r²SCAN", "program": "The DFT code, phono3py 4.13 and FourPhonon 1.3, with our own scripts for the force constants", "known_error": "In our tests near 300 K, some in PBEsol, crystals that were too anharmonic for this method or had imaginary modes came out at 0.3 to 4 times the measured value."}, "notes": ["Ba and Sr are ordered here on sites with like surroundings, over which a real sample may mix them at random. The conductivity is the ordered model's. Scattering by disorder is left out, so the disordered alloy's may be several times lower, above all where it mixes unlike masses.", "Wavevectors q are in the reciprocal axes of the conventional cell.", "The remaining notes are on the crystal's structure and ground state.", "The gap in r²SCAN is typically 20 to 30% too narrow, by our tests."], "caution": "Some of these results are doubtful; see the notes after them.", "structure": {"cell": {"a": 8.111}, "sites": [["Ba", "4a", 0, 0, 0], ["Sr", "4b", 0.5, 0.5, 0.5], ["Ca", "4c", 0.25, 0.25, 0.25], ["Se", "4d", 0.75, 0.75, 0.75], ["O", "24g", 0.5273, 0.25, 0.25]], "relaxed_in": "r²SCAN", "starting_structure": "a calculated one from the Materials Project"}, "values": {"conductivity_W_per_m_K": null}, "ground_state": {"method": "r²SCAN", "program": "dft", "energy_above_hull_meV_per_atom": 10, "magnetic_order": "none"}, "notes_on_the_results": {"notes": ["The conductivity isn't settled, since at 600 K the calculated widths of its phonons are on average 12.8% of their frequencies, and we trust this perturbation theory only up to 8%. Without four-phonon scattering, whose calculated rates are unsure once they are so high, the mean width would be 4.3%. The fitted force constants give no imaginary phonon.", "The solution itself came to 0.99 W/(m K), as a mean over directions. That and the figures below may be far off, and count as no values. In our tests, crystals that were too anharmonic mostly came out at 0.4 to 0.9 times their measured conductivities, but CuI at 4 times. The force constants were fitted to the forces in 68 randomly displaced supercells, with Born charges found by perturbation theory with r²SCAN.", "The heat capacity is 2.90 MJ/(m³ K). In displacements as large as classical thermal motion's, the cubic forces are 16% of the harmonic ones. The strongest bonds set that figure, which says little of a loosely held atom. Over all the modes, most of which carry little heat, the phonons' widths are on average 12.8% of their frequencies, and would be 4.3% without four-phonon scattering. Four-phonon collisions make 47% of the scattering of those that carry the heat.", "Half of the heat is carried by phonons below 114 cm⁻¹, and nine tenths below 492, in a spectrum that reaches 744 and whose widest gap runs from 341 to 444. Half is carried by free paths of over 1.1 nm, in modes that hold 4.1% of the heat capacity. Half is carried by phonons that are faster than 2.2 km/s, and half by those that live longer than 0.63 ps. These medians follow whichever modes still carry the heat, so more scattering can raise them.", "By frequency, in steps of 100 cm⁻¹ from zero, the shares of the heat are 46, 24, 6, 8, 9 and 5%, with 2% above 600. By branch, counted from the lowest at each wavevector, the first 6 carry 12, 14, 2, 16, 3 and 4%, and the other 24 together 49%.", "These are the 8 modes with the largest shares of the heat on this mesh of 729 wavevectors, each with its number of equivalent wavevectors, its frequency, speed and lifetime, and their joint share: branch 4 at q = (2/9, 0, 0), ×6, 59 cm⁻¹, 5.9 km/s, 4.9 ps, 14.0%; branch 1 at q = (1/9, 1/9, 1/9), ×8, 29 cm⁻¹, 3.4 km/s, 3.4 ps, 4.6%; branch 2 at q = (1/9, 1/9, 1/9), ×8, 29 cm⁻¹, 3.4 km/s, 3.4 ps, 4.6%; branch 2 at q = (1/3, 1/9, 1/9), ×24, 51 cm⁻¹, 3.0 km/s, 1.3 ps, 3.0%; branch 1 at q = (2/9, 2/9, 0), ×12, 42 cm⁻¹, 3.0 km/s, 1.5 ps, 1.8%; branch 1 at q = (2/9, 0, 0), ×6, 29 cm⁻¹, 2.9 km/s, 2.4 ps, 1.7%; branch 2 at q = (2/9, 0, 0), ×6, 29 cm⁻¹, 2.9 km/s, 2.4 ps, 1.7%; branch 15 at q = (1/3, 1/9, 1/9), ×24, 308 cm⁻¹, 2.8 km/s, 0.81 ps, 1.3%. The modes nearest Γ also stand for the longer waves that the mesh misses, so their shares, and those of the lowest frequencies, depend on the mesh. The four-phonon rates are sampled at random, so the lifetime and share of a mode that is scattered mostly that way can be far off.", "It would be 97% higher without four-phonon scattering, the same with one isotope of each element, and 1% lower by relaxation times, which treat every collision as resisting the flow. The rise without four-phonon scattering is more than those collisions' share suggests, partly since it rests on modes with little other scattering, which are sampled coarsely. Tunnelling between modes gives 46% of it, or 0.45 W/(m K), which is left out of the shares of the heat above. Our own correction for the longest sound waves, which phono3py's mesh samples poorly, gives 6% of the conductivity. In grains of 100 nm, whose walls scatter every phonon, it is 0.96 W/(m K), or 97% as much. That includes 0.45 W/(m K) of tunnelling, which was calculated again with the walls' scattering added to the modes' widths. Of the heat in those grains, tunnelling aside, half is carried below 120 cm⁻¹ and nine tenths below 495, and the lowest three branches carry 27%. Tunnelling isn't calculated again for the mean values without four-phonon scattering and with one isotope of each element, but is held at 0.45 W/(m K).", "By the fitted force constants, the lowest optical mode at Γ is 38 cm⁻¹, with 100% of its kinetic energy on O; and the lowest mode of the waves that double the cell, at X, is 73 cm⁻¹, moving the atoms mostly across the wavevector, with 85% of its kinetic energy on Sr. Under 40 cm⁻¹ the fit can be off by tens of cm⁻¹, and can hide a weak instability. A mode can be low because its atoms are heavy, so these shares needn't show which atom is held most loosely.", "At 600 K its phonons are strongly damped. Heat then also shifts their frequencies, which is left out, and can change the value by a third or more.", "A separate calculation of its harmonic spectrum, by frozen waves, found no imaginary mode at its own wavevectors.", "The remaining notes are on the crystal's structure and ground state.", "Learned potentials relaxed some other structures of this formula and put them higher, and DFT didn't calculate them, so one may still be lower."]}, "run_times": {"this_property": ["Drawing of randomly displaced supercells: 1 s on 4 vCPUs (AMD EPYC).", "r²SCAN single point, 52 runs: from 10 s (30 atoms, 12 k-points) to 25 s (50 atoms, 2×2×2 k-mesh) on 4 vCPUs (AMD EPYC), summing to 15 min.", "r²SCAN single point, 20 runs (50 atoms): from 6 s to 9 s (both of those: 9 k-points) on 16 vCPUs (AMD EPYC), summing to 2.6 min.", "r²SCAN DFPT permittivity and Born charges with their ground state (10 atoms, 4×4×4 k-mesh, further k-points of its own for the field's response): 13 s on 4 vCPUs (AMD EPYC).", "phono3py and FourPhonon, phonon Boltzmann transport with three-phonon scattering and randomly sampled four-phonon processes, after a fit of force constants to given forces (10 atoms, 729 three-phonon q-points): 50 s on 16 vCPUs (AMD EPYC).", "Together these used 1.9 vCPU-hours."]}}